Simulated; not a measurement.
{"formula": "La3Cu4As4O2", "space_group": "I4/mmm", "property": "orbital make-up of the electronic states", "method": {"name": "r²SCAN, with Löwdin's projections of the states", "program": "our DFT code", "known_error": "In our tests on 61 crystals, our DFT code and VASP agreed within 0.05 eV on a centre and 1 point on a share nine times in ten, but another choice of orbitals often changes a share by 10 to 60% of itself, and typically moves a centre by 0.1 eV, or by 0.3 for an early metal's d and 0.7 for a metal's p."}, "notes": ["Our DFT code projects the states on free atoms' orbitals, made orthogonal by Löwdin's method, and our own script averages over energy, so counts and shares are approximate.", "A shell's centre is the mean energy of the middle 80% of its filled states, over all its element's atoms, and its marks are the means around their 10% and 90% points. Its count includes its share of the bonds, so a formally empty shell has one too.", "What a shell has below the lowest energy that is counted, as in the 2s bands of N, O and F, is left out, so its count can be short.", "Energies are from the Fermi level, and states are counted down to −12 eV, or −17 for As 4s. A shell may have gaps between its marks, so its centre is a mean and needn't be a level. Weight in a distant band can pull a mark far out, and the centre too.", "Densities of states are of both spins, and are converged to about 5%, except beside narrow peaks and in dips. Those at the Fermi level are averaged over about 0.1 eV, so beside a steep edge they take in its tail.", "The rest of the states lies in shells that aren't named, such as most elements' outer s, or in no orbital, as between the atoms. Most metals' empty p shells aren't projected on, so their neighbours' counts and shares take in part of that weight.", "The d shell of La is wide enough to take in part of the neighbours' states, so its weight in the filled states and at the Fermi level can be too high.", "The f shell of La is empty in the free atom, so its count is mixed in from other states, and its weight in the filled states and at the Fermi level depends much on the projection."], "structure": {"cell": {"a": 4.107, "c": 27.975}, "sites": [["La", "2a", 0, 0, 0], ["La", "4e", 0, 0, 0.2932], ["Cu", "8g", 0, 0.5, 0.0968], ["As", "4e", 0, 0, 0.1429], ["As", "4e", 0, 0, 0.4537], ["O", "4d", 0, 0.5, 0.25]], "relaxed_in": "r²SCAN", "starting_structure": "a calculated one, made by putting other elements into a structure from the Materials Project or the Crystallography Open Database and relaxing it with the learned potential PET-OMat"}, "values": {"filled_shells": {"La 5d": {"electrons_per_atom": 1.6, "centre_eV": -3.38, "lower_mark_eV": -7.0, "upper_mark_eV": -0.9}, "La 4f": {"electrons_per_atom": 0.2, "centre_eV": -2.47, "lower_mark_eV": -4.4, "upper_mark_eV": -0.3}, "Cu 3d": {"electrons_per_atom": 9.7, "centre_eV": -3.1, "lower_mark_eV": -4.2, "upper_mark_eV": -1.8}, "As 4s": {"electrons_per_atom": 1.6, "centre_eV": -11.17, "lower_mark_eV": -12.7, "upper_mark_eV": -6.0}, "As 4p": {"electrons_per_atom": 3.9, "centre_eV": -3.33, "lower_mark_eV": -5.7, "upper_mark_eV": -0.6}, "O 2p": {"electrons_per_atom": 4.7, "centre_eV": -3.57, "lower_mark_eV": -4.4, "upper_mark_eV": -2.6}}, "states_at_the_fermi_level_per_eV_per_atom": 0.23, "mean_states_per_eV_per_atom_in_ranges_from_the_fermi_level": {"−1.5 to 0 eV": 0.43, "−0.3 to 0 eV": 0.39, "0 to 0.3 eV": 0.18, "0 to 1.5 eV": 0.16}, "shares_at_the_fermi_level_percent": {"As 4p": 54, "Cu 3d": 20, "La 5d": 9, "La 4f": 6, "As 4s": 2, "O 2p": 2, "the rest": 6}, "states_at_the_fermi_level_per_eV_per_atom_of_its_element": {"La 5d": 0.092, "La 4f": 0.064, "Cu 3d": 0.15, "As 4s": 0.013, "As 4p": 0.41, "O 2p": 0.025}}, "ground_state": {"method": "r²SCAN", "program": "our DFT code", "energy_above_hull_meV_per_atom": 0, "magnetic_order": "none"}, "notes_on_the_results": {"notes": ["Within 1.5 eV of the Fermi level the density of states, per eV and atom and averaged over about 0.1 eV, is highest (0.63) at −1.40 eV. Within 1.5 eV of the Fermi level it is lowest (0.10) at +1.45 eV."]}, "run_times": {"this_property": ["Our DFT code, r²SCAN single point with density of states (13 atoms, 9×9×9 k-mesh, 16×16×16 k-mesh for the density of states): 62 s on 16 vCPUs (AMD EPYC)."]}}